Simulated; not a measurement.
{"formula": "ScVO3", "space_group": "Pnma", "property": "surface energy and band edges", "of": {"face": "(0 0 1)", "termination": "2 O, with O at 0.21 Å beneath it as cut"}, "method": {"name": "r²SCAN+U (U = 1 eV on V) on a slab, with HSE06 for the band edges that are marked so", "program": "dft", "known_error": "Magnets with a gap are untested, and on ten faces of other crystals ionisation energies were on average 0.8 eV too low in r²SCAN and 0.4 eV off in HSE06, and up to 1.7 and 1.1 too low. No slab in those tests had a U."}, "notes": ["Those differ slightly, which adds to the error of any difference between the runs, and can by itself fail a check.", "The slab was started in the crystal's magnetic order, and no other was tried at the face.", "The moments are sizes, for each element's outermost atoms, however deep those lie. Each is within a sphere whose radius is about 0.4 of its atom's shortest bond, so a change in that bond at the face changes the value by that alone.", "The cut breaks 14.6 Sc–O (2.03 to 2.37 Å) and 9.7 V–O (1.97 Å) bonds per nm², for the two new faces together.", "The slab is bare and stoichiometric. A learned potential (PET-OMat) chose its cut and starting positions, from which r²SCAN+U relaxed it, with its middle held. A reconstruction may have been missed.", "The remaining notes are on the crystal's structure and ground state.", "In our tests on oxides, the gap in r²SCAN with a U missed measured ones by 0.5 eV on average, and was about as often too wide as too narrow.", "r²SCAN+U can choose the wrong magnetic order, or give one to a crystal that really has none."], "caution": "Some of these results are doubtful; see the notes after them.", "structure": {"cell": {"a": 5.336, "b": 7.692, "c": 5.035}, "sites": [["Sc", "4c", 0.0662, 0.25, 0.4787], ["V", "4a", 0, 0, 0], ["O", "4c", 0.43, 0.25, 0.6444], ["O", "8d", 0.1946, 0.5746, 0.6868]], "relaxed_in": "r²SCAN+U (U = 1 eV on V)", "starting_structure": "a calculated one from the Materials Project", "slab": {"atoms": 80, "thickness_A": 20.1, "surface_cell": {"a": 5.34, "b": 7.69, "gamma": 90.0}}}, "values": {"surface_energy_J_per_m2": 1.75, "ionisation_energy_eV": 4.55, "electron_affinity_eV": 3.37, "ionisation_energy_hse06_eV": 5.35, "electron_affinity_hse06_eV": 2.65, "gap_at_face_eV": 1.18, "tensile_surface_stress_averaged_over_directions_N_per_m": 2.4, "outer_atoms_move_out_from_slab_middle_A": {"O": -0.18}, "moment_within_spheres_of_topmost_atoms_μB": {"V": 1.41}, "their_moment_within_spheres_in_the_crystal_μB": {"V": 1.51}}, "ground_state": {"method": "r²SCAN+U", "program": "dft", "energy_above_hull_meV_per_atom": 35, "magnetic_order": "antiferromagnetic"}, "notes_on_the_results": {"notes": ["In HSE06 the crystal and the slab may have their open shells in different states, so its band edges are less sure.", "In the slab's middle, the orbitals that have a U started from the crystal's own filling. Near its faces they went on from a thinner slab's, which had started from that too. The free atoms were slightly shaken. Some or all of the outer V ions ended in another filling than the crystal's. The outer ions' other fillings weren't searched, and one may lie lower.", "Another cut of this face gives 1.81 J/m²."]}, "run_times": {"this_property": ["The learned potential PET-OMat, first guess at the structure, which DFT may not use (20 atoms): 9 s on 4 vCPUs (Intel Xeon).", "The learned potential PET-OMat, screening and relaxations of candidate slabs, 5 runs: from 96 s (at most 96 atoms, 1 face) to 6.2 min (at most 200 atoms, 3 faces) on 16 vCPUs (AMD EPYC), summing to 16 min.", "r²SCAN+U relaxation in a fixed cell, 4 runs (spin-polarised): from 33 s (20 atoms, 60 k-points, 5 steps) to 5.7 min (80 atoms, 6 k-points, cell with vacuum, 8 steps) on 16 vCPUs (AMD EPYC), summing to 9.4 min.", "r²SCAN+U single point, 3 runs (20 atoms, spin-polarised): from 30 s to 65 s (both of those: 60 k-points) on 4 vCPUs (AMD EPYC), summing to 2.2 min.", "r²SCAN+U single point, 3 runs (spin-polarised): from 37 s (40 atoms, 12 k-points, cell with vacuum) to 90 s (80 atoms, 6 k-points, cell with vacuum) on 16 vCPUs (AMD EPYC), summing to 3.2 min.", "r²SCAN+U single point (60 atoms, 16 k-points, spin-polarised, cell with vacuum): 8.2 min on 16 vCPUs (AMD EPYC).", "r²SCAN+U single point (60 atoms, 121 k-points, spin-polarised, cell with vacuum): 42 min on 32 vCPUs (AMD EPYC).", "r²SCAN+U relaxation in a fixed cell, 5 runs (spin-polarised): from 35 s (20 atoms, 60 k-points, 5 steps) to 4.2 min (80 atoms, 9 k-points, cell with vacuum, 7 steps) on 16 vCPUs (AMD EPYC), summing to 15 min.", "r²SCAN+U single point (20 atoms, 60 k-points, spin-polarised): 20 s on 4 vCPUs (AMD EPYC).", "r²SCAN+U single point, 6 runs (spin-polarised, cell with vacuum): from 42 s (60 atoms, 6 k-points) to 2.3 min (80 atoms, 12 k-points) on 16 vCPUs (AMD EPYC), summing to 8.7 min.", "r²SCAN+U single point with band energies, 2 runs (80 atoms, 12 k-points, bands at 29 k-points, spin-polarised, cell with vacuum): 4.7 to 5.0 min each on 16 vCPUs (AMD EPYC).", "HSE06 single point with band energies (20 atoms, 32 k-points, bands at 6 k-points, spin-polarised): 58 s on 16 vCPUs (AMD EPYC).", "r²SCAN+U single point with band energies (20 atoms, 32 k-points, bands at 1 k-point, spin-polarised): 33 s on 4 vCPUs (AMD EPYC).", "HSE06 single point, with its SCF unconverged, 2 runs (60 atoms, 6 k-points, spin-polarised, cell with vacuum): 8.7 to 9.1 min each on 16 vCPUs (AMD EPYC).", "HSE06 single point, 2 runs (60 atoms, 6 k-points, spin-polarised, cell with vacuum): 94 to 99 min each on 16 vCPUs (AMD EPYC).", "Together these used 98 vCPU-hours.", "These runs were for 5 cuts of its faces together."]}}